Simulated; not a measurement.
{"formula": "K2AgVS4", "space_group": "Fddd", "property": "electric field gradients and quadrupole couplings", "method": {"name": "r²SCAN+rVV10", "program": "dft", "known_error": "In our tests on 74 crystals, 83 quadrupole couplings of various elements lay typically 10% from the measured ones, and within 25% four times in five, though small ones can be far off."}, "notes": ["The gradients are for atoms at rest. Vzz is the tensor's principal value of largest size. A coupling is the size of eQVzz/h, for the isotope's tabulated quadrupole moment Q (Stone, IAEA, INDC(NDS)-0833, 2021).", "The remaining notes are on the crystal's structure and ground state.", "r²SCAN+rVV10 puts Cu's and Ag's filled d levels too high, so such a compound's gap is typically 0.6 to 1.1 eV too narrow, and can close."], "caution": "Some of these results are doubtful; see the notes after them.", "structure": {"origin_choice": 2, "cell": {"a": 5.765, "b": 12.811, "c": 21.943}, "sites": [["K", "16g", 0.125, 0.125, 0.443], ["Ag", "8a", 0.125, 0.125, 0.125], ["V", "8b", 0.125, 0.125, 0.625], ["S", "32h", 0.0787, 0.2733, 0.9332]], "relaxed_in": "r²SCAN+rVV10", "starting_structure": "a measured one from the Crystallography Open Database"}, "values": {"sites": {"K": {"Vzz_1e21_V_per_m2": 0.83, "asymmetry": 0.32, "isotope": "39K", "quadrupole_coupling_size_MHz": 1.2, "highest_NQR_line_MHz": 0.612}, "Ag": {"Vzz_1e21_V_per_m2": -5.62, "asymmetry": 0.21}, "V": {"Vzz_1e21_V_per_m2": 1.77, "asymmetry": 0.83, "Vzz_axis": "along a", "isotope": "51V", "quadrupole_coupling_size_MHz": 2.23, "highest_NQR_line_MHz": 0.442}, "S": {"Vzz_1e21_V_per_m2": -4.15, "asymmetry": 0.98, "isotope": "33S", "quadrupole_coupling_size_MHz": 6.96, "highest_NQR_line_MHz": 4.0}}}, "ground_state": {"method": "r²SCAN+rVV10", "program": "dft", "energy_above_hull_meV_per_atom": 0, "magnetic_order": "none"}, "notes_on_the_results": {"notes": ["By Löwdin's projections, V's d orbitals hold 3.78 electrons, and dxy + dx²−y² − (dxz + dyz)/2 − dz² is +0.04, with z along the axis of Vzz. These counts move charge from anions to cations, so they compare only between sites with like neighbours, and to about 0.03 electron. A positive imbalance makes Vzz more positive, but uneven p orbitals, which aren't counted, often outweigh it.", "Where the asymmetry is near 1, Vzz's sign and axis say little."]}, "run_times": {"this_property": ["r²SCAN+rVV10 single point with electric field gradients (16 atoms, 120 k-points): 11 s on 16 vCPUs (AMD EPYC).", "r²SCAN+rVV10 single point (16 atoms, 120 k-points): 19 s on 16 vCPUs (AMD EPYC).", "Together these used 8.0 vCPU-minutes."]}}